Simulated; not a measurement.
{"formula": "Ca5(PO4)3", "space_group": "P6_3/m", "property": "Bader charges", "method": {"name": "r²SCAN, with Bader's analysis of the density", "program": "our DFT code", "known_error": "In our tests on over 100 crystals, our DFT code's and VASP's mean charges of an element differed by 0.01 e in the median, and by about 0.3 e at most, in perchlorates, where our DFT code's match a calculation with all the electrons."}, "notes": ["Sites are numbered by element in the order of the structure's list, and are given only where an element's atoms differ by 0.05 e or more.", "A Bader charge is not an oxidation state: in a salt it's usually smaller, and in an alloy it also counts how the atoms share the space.", "Our own script averages the atoms' charges, and gives any maximum of the density on a bond between two like atoms of a non-metal or metalloid to those atoms.", "Electrons between the atoms, as in an electride, count as an atom's unless the density has a maximum there."], "values": {"mean_charges_e": {"Ca": 1.61, "P": 3.87, "O": -1.6}, "charges_of_unlike_sites_e": {"Ca1": 1.65, "Ca2": 1.57}, "mean_basin_volumes_Å3": {"Ca": 13.1, "P": 2.8, "O": 15.0}, "electrons_outside_the_atoms_per_formula_unit": 0.45}, "structure": {"cell": {"a": 9.514, "c": 6.766}, "sites": [["Ca", "4f", "1/3", "2/3", 0.0024], ["Ca", "6h", -0.0023, 0.2499, 0.25], ["P", "6h", 0.4035, 0.3718, 0.25], ["O", "6h", 0.1522, 0.6631, 0.25], ["O", "6h", 0.5344, 0.1259, 0.25], ["O", "12i", 0.0869, 0.3474, 0.567]], "relaxed_in": "r²SCAN", "starting_structure": "a calculated one from the Materials Project"}, "ground_state": {"method": "r²SCAN", "program": "our DFT code", "energy_above_hull_meV_per_atom": 39, "magnetic_order": "none"}, "notes_on_the_results": {"notes": ["The density has maxima away from the nuclei, whose 0.45 electrons per formula unit belong to no atom.", "The basins leave out 4% of the cell, where the density is under 0.001 electrons per bohr³ or belongs to no atom.", "The remaining notes are on the crystal's structure and ground state.", "The ground state's Fermi level lies about 0.8 eV above a gap of about 3.8 eV, with 2 electrons between them for every 40 atoms."]}, "run_times": {"this_property": ["Our DFT code, r²SCAN single point with Bader charges (40 atoms, 216 k-points): 45 s on 16 vCPUs (AMD EPYC)."]}}